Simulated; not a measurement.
{"formula": "Pd2AuSn2", "space_group": "P3m1", "property": "Bader charges", "method": {"name": "r²SCAN, with Bader's analysis of the density", "program": "our DFT code", "known_error": "In our tests on over 100 crystals, our DFT code's and VASP's mean charges of an element differed by 0.01 e in the median, and by about 0.3 e at most, in perchlorates, where our DFT code's match a calculation with all the electrons."}, "notes": ["Sites are numbered by element in the order of the structure's list, and are given only where an element's atoms differ by 0.05 e or more.", "A Bader charge is not an oxidation state: in a salt it's usually smaller, and in an alloy it also counts how the atoms share the space.", "Our own script averages the atoms' charges, and gives any maximum of the density on a bond between two like atoms of a non-metal or metalloid to those atoms.", "Electrons between the atoms, as in an electride, count as an atom's unless the density has a maximum there.", "The values leave out spin–orbit coupling."], "caution": "The crystal's structure or ground state is in some doubt; see the notes after the results.", "values": {"mean_charges_e": {"Pd": -0.44, "Au": -0.51, "Sn": 0.7}, "charges_of_unlike_sites_e": {"Sn1": 0.66, "Sn2": 0.74}, "mean_basin_volumes_Å3": {"Pd": 17.6, "Au": 23.0, "Sn": 19.7}}, "structure": {"cell": {"a": 4.462, "c": 5.658}, "sites": [["Pd", "1a", 0, 0, 0], ["Pd", "1b", "1/3", "2/3", 0.2664], ["Au", "1a", 0, 0, 0.5133], ["Sn", "1b", "1/3", "2/3", 0.7555], ["Sn", "1c", "2/3", "1/3", 0.1817]], "relaxed_in": "r²SCAN", "starting_structure": "a calculated one from the Materials Project"}, "ground_state": {"method": "r²SCAN", "program": "our DFT code", "energy_above_hull_meV_per_atom": 45, "magnetic_order": "none"}, "notes_on_the_results": {"notes": ["The remaining notes are on the crystal's structure and ground state.", "Another structure of this formula, one from Alexandria in space group C2/c, lies 6 meV per atom below the crystal."]}, "run_times": {"this_property": ["Our DFT code, r²SCAN single point with Bader charges (5 atoms, 972 k-points): 16 s on 4 vCPUs (AMD EPYC)."]}}